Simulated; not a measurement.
{"material": "amorphous Co₆₇Hf₂₀Nb₁₃", "nominal_atomic_percent": {"Co": 67.0, "Hf": 20.0, "Nb": 13.0}, "how_its_cells_were_made": "The learned potential PET-OMat-S 1.0 cooled 4 melts of about 100 atoms (starting temperature 1900 to 2200 K) at 15 to 17 K/ps, with its pressure corrected to DFT's, to 45% of their starting temperature, and then to 300 K in a few ps. VASP, in r²SCAN at one k-point, with collinear spin from a ferromagnetic start, then relaxed each glass's atoms and volume at 0 K. So fast a quench leaves more disorder than a real glass has, and the composition may really crystallise or unmix.", "cell": "Number 4 of 4. One cell's values scatter about the glass's.", "atoms_in_the_cell": {"Co": 67, "Hf": 20, "Nb": 13}, "structure": {"method": "A learned potential's quench, relaxed in r²SCAN by VASP.", "cubic_cell_side_angstrom": 11.111, "positions_angstrom": {"Co": [[0.77, 0.46, 8.41], [5.83, 1.44, 3.59], [4.71, 1.88, 10.16], [10.16, 4.24, 0.13], [6.93, 1.8, 6.94], [2.34, 2.35, 8.28], [5.88, 6.57, 6.06], [0.31, 5.55, 1.6], [10.41, 5.39, 7.72], [4.69, 5.1, 4.59], [8.49, 9.49, 2.67], [7.94, 7.31, 10.64], [3.77, 8.4, 1.04], [9.39, 7.56, 8.38], [8.85, 2.05, 0.67], [4.44, 10.27, 10.25], [5.21, 4.96, 2.16], [7.43, 6.99, 2.41], [5.31, 2.82, 5.27], [11.09, 9.67, 1.75], [5.66, 4.43, 10.75], [10.32, 1.38, 4.4], [8.2, 2.63, 5.31], [9.09, 9.32, 6.36], [1.29, 8.75, 5.37], [8.83, 5.53, 9.41], [0.6, 7.46, 3.29], [5.45, 10.11, 3.48], [2.65, 9.42, 7.21], [0.75, 5.13, 4.03], [0.09, 2.28, 0.58], [9.56, 5.87, 3.58], [3.33, 0.22, 8.32], [10.47, 8.74, 10.22], [2.5, 4.4, 5.16], [6.5, 4.29, 6.53], [8.06, 3.57, 10.2], [3.78, 3.97, 9.29], [3.38, 0.59, 3.9], [3.78, 9.37, 5.14], [3.66, 3.41, 0.65], [3.54, 6.78, 8.24], [5.69, 6.56, 0.61], [6.25, 3.25, 8.83], [9.64, 0.47, 2.23], [1.6, 3.99, 10.49], [6.11, 9.05, 5.49], [2.08, 10.3, 0.67], [1.59, 3.55, 1.82], [8.69, 10.2, 0.28], [8.35, 5.85, 6.39], [5.06, 8.02, 10.06], [1.21, 7.27, 7.77], [9.42, 10.43, 8.73], [4.26, 4.69, 7.02], [5.69, 0.38, 8.62], [1.39, 7.82, 0.92], [7.24, 0.29, 1.99], [7.39, 7.92, 7.18], [6.45, 0.26, 10.97], [3.09, 2.37, 5.89], [7.29, 10.53, 7.16], [1.22, 2.67, 4.2], [0.71, 2.36, 6.61], [8.1, 2.28, 3.06], [4.6, 2.36, 7.62], [8.44, 3.68, 7.69]], "Hf": [[3.32, 6.05, 10.71], [1.19, 0.84, 2.46], [0.23, 6.28, 10.06], [4.24, 0.24, 1.51], [10.76, 2.95, 9.04], [1.62, 0.22, 5.66], [6.22, 2.6, 1.19], [1.7, 4.8, 7.64], [6.4, 9.05, 1.12], [2.23, 8.92, 9.72], [7.96, 5.08, 1.04], [6.23, 6.03, 8.76], [7.79, 11.09, 4.6], [5.22, 7.43, 3.44], [2.69, 6.01, 2.56], [8.05, 1.26, 9.31], [3.01, 6.92, 5.62], [4.91, 0.29, 6.01], [9.76, 7.59, 1.49], [7.27, 4.75, 4.02]], "Nb": [[10.19, 3.48, 2.74], [3.71, 2.98, 3.2], [4.95, 8.83, 7.72], [9.73, 0.94, 6.75], [10.48, 9.71, 4.23], [10.78, 6.88, 5.71], [2.29, 1.37, 10.57], [10.86, 0.11, 10.75], [2.42, 9.18, 3.09], [10.27, 3.95, 5.73], [8.11, 7.84, 4.55], [7.29, 9.33, 9.36], [0.05, 9.39, 7.47]]}}, "density": {"method": "The volume that VASP's r²SCAN gave after the learned potential's quench.", "known_error": "Against 31 measured amorphous metals it was 3% high on average, and its root-mean-square error in a change was 9%.", "g_per_cm3": 10.6}}